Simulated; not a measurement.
{"formula": "MnAl3", "space_group": "Pnma", "property": "electric field gradients and quadrupole couplings", "method": {"name": "r²SCAN", "program": "dft", "known_error": "In our tests on 74 crystals, none a known magnet or with a U, 83 quadrupole couplings lay typically 10% from the measured ones, but small ones can be far off, and in four salts with nearly degenerate d orbitals Fe's Mössbauer splittings were mostly 1.6 to 3 times too large."}, "notes": ["The gradients are for atoms at rest. Vzz is the tensor's principal value of largest size. A coupling is the size of eQVzz/h, for the isotope's tabulated quadrupole moment Q (Stone, IAEA, INDC(NDS)-0833, 2021). A site's number counts its element's sites in the structure's order.", "The gradients are those of the magnetic state, whose order, uneven filling of the orbitals or slight distortion can give a site a gradient or an asymmetry that the structure's symmetry forbids. Where it makes a site's atoms differ, the largest is given. An NQR line leaves out the hyperfine field of that order, which would split it.", "The remaining notes are on the crystal's structure and ground state.", "r²SCAN can give a metal moments that are too large, or that the real one lacks, and can choose the wrong order."], "caution": "Some of these results are doubtful; see the notes after them.", "values": {"sites": {"Mn": {"Vzz_1e21_V_per_m2": 1.46, "asymmetry": 0.5, "isotope": "55Mn", "quadrupole_coupling_size_MHz": 11.7, "highest_NQR_line_MHz": 3.35}, "Al1": {"Vzz_1e21_V_per_m2": -1.53, "asymmetry": 0.57, "Vzz_axis": "towards a neighbouring Mn", "isotope": "27Al", "quadrupole_coupling_size_MHz": 5.43, "highest_NQR_line_MHz": 1.54}, "Al2": {"Vzz_1e21_V_per_m2": -2.16, "asymmetry": 0.61, "Vzz_axis": "towards a neighbouring Mn", "isotope": "27Al", "quadrupole_coupling_size_MHz": 7.65, "highest_NQR_line_MHz": 2.16}}}, "structure": {"cell": {"a": 5.053, "b": 8.784, "c": 5.362}, "sites": [["Mn", "4c", 0.1151, 0.25, 0.1243], ["Al", "4c", 0.5769, 0.25, 0.8858], ["Al", "8d", 0.2205, 0.5082, 0.8642]], "relaxed_in": "r²SCAN", "starting_structure": "a calculated one from the Alexandria database"}, "ground_state": {"method": "r²SCAN", "program": "dft", "energy_above_hull_meV_per_atom": 93, "magnetic_order": "ferromagnetic"}, "notes_on_the_results": {"notes": ["By Löwdin's projections, Al1's p orbital along the axis of Vzz holds 0.85 electrons, and the two across it 0.71 each on average; Al2's p orbital along the axis of Vzz holds 0.87 electrons, and the two across it 0.70 each on average. These counts move charge from anions to cations, so they compare only between sites with like neighbours, and to about 0.03 electron. In our tests an imbalance of under 0.2 electron followed the gradient poorly.", "At Mn, a coarser mesh of k-points may change the gradient by up to a quarter, or by 0.04 × 10²¹ V/m² where it is small.", "The remaining notes are on the crystal's structure and ground state.", "The crystal's relaxation moved far from the starting structure.", "Another structure of this formula, one built by analogy with a form of CrAl₃, in space group I4/mmm, lies 88 meV per atom below the crystal."]}, "run_times": {"this_property": ["r²SCAN single point with electric field gradients, 2 runs (16 atoms, spin-polarised): 2.8 min (392 k-points) and 6.2 min (810 k-points) on 4 vCPUs (Intel Xeon).", "r²SCAN single point (16 atoms, 392 k-points, spin-polarised): 82 s on 4 vCPUs (Intel Xeon).", "Together these used 41 vCPU-minutes."]}}